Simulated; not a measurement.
{"formula": "Cs6Fe2O5", "space_group": "C2/m", "property": "band gap", "method": {"name": "HSE06, without phonons or spin–orbit coupling", "program": "dft", "known_error": "In our tests on 44 magnetic insulators of 3d metals, HSE06 missed the measured gap, mostly an edge of absorption, by 0.7 eV on average, and was usually too wide."}, "notes": ["Those differ slightly, which adds to the error of any difference between the runs, and can by itself fail a check.", "Whether the gap is direct is judged in the zone of the magnetic cell, which is twice as large as the crystal's primitive cell and folds its bands.", "Excitations within a partly filled d shell can absorb light far below this gap.", "The remaining notes are on the crystal's structure and ground state.", "r²SCAN+U+rVV10 can choose the wrong magnetic order, or give one to a crystal that really has none."], "caution": "The crystal's structure or ground state is in some doubt; see the notes after the results.", "values": {"band_gap_eV": 2.84, "gap_type": "indirect", "least_direct_gap_eV": 3.03, "sizes_of_the_largest_moments_within_atomic_spheres_μB": {"Fe": 3.25, "O": 0.13}}, "structure": {"cell": {"a": 7.34, "b": 12.281, "c": 7.243, "beta": 94}, "sites": [["Cs", "4g", 0, 0.2433, 0], ["Cs", "4h", 0, 0.2133, 0.5], ["Cs", "4i", 0.3463, 0, 0.6905], ["Fe", "4i", 0.1968, 0, 0.1849], ["O", "2a", 0, 0, 0], ["O", "8j", 0.2009, 0.3695, 0.7262]], "relaxed_in": "r²SCAN+U+rVV10 (U = 2.5 eV on Fe)", "starting_structure": "a calculated one from the Materials Project"}, "ground_state": {"method": "r²SCAN+U+rVV10", "program": "dft", "energy_above_hull_meV_per_atom": 0, "band_gap_eV": 2.44, "magnetic_order": "antiferromagnetic"}, "notes_on_the_results": {"notes": ["The remaining notes are on the crystal's structure and ground state.", "The lowest calculated mixture of competing phases rests on the fitted energy of Fe, with which that metal's compounds are usually off by 0.1 eV for each of its atoms, and seldom by over 0.3. Alloys and other metal-rich compounds of Fe are left out in r²SCAN+U+rVV10, and one of them might lower the mixture."]}, "run_times": {"this_property": ["HSE06 single point with band energies (26 atoms, 12 k-points, bands at 7 k-points, spin-polarised): 69 s on 32 vCPUs (AMD EPYC).", "PBEsol+U single point, 2 runs (26 atoms, 4 k-points, spin-polarised): 12 to 13 s each on 4 vCPUs (AMD EPYC).", "PBEsol+U search for the lowest filling of the orbitals (26 atoms, 4 k-points, spin-polarised, light settings): 13 s on 4 vCPUs (AMD EPYC).", "HSE06 single point with band energies (26 atoms, 12 k-points, bands at 7 k-points, spin-polarised): 8.3 min on 32 vCPUs (AMD EPYC).", "Together these used 5.1 vCPU-hours."]}}